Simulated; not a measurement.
{"formula": "Fe2Cl13", "space_group": "P-1", "property": "Bader charges", "method": {"name": "r²SCAN+U+rVV10 (U = 2.5 eV on Fe), with Bader's analysis of the density", "program": "our DFT code", "known_error": "In our tests on over 100 crystals, our DFT code's and VASP's mean charges of an element differed by 0.01 e in the median, and by about 0.3 e at most, in perchlorates, where our DFT code's match a calculation with all the electrons."}, "notes": ["Sites are numbered by element in the order of the structure's list, and are given only where an element's atoms differ by 0.05 e or more.", "A Bader charge is not an oxidation state: in a salt it's usually smaller, and in an alloy it also counts how the atoms share the space.", "Our own script averages the atoms' charges, and gives any maximum of the density on a bond between two like atoms of a non-metal or metalloid to those atoms.", "The remaining notes are on the crystal's structure and ground state.", "In our tests on five chlorides and bromides, the gap in r²SCAN with a U was up to 1.5 eV too narrow.", "r²SCAN+U+rVV10 can choose the wrong magnetic order, or give one to a crystal that really has none."], "caution": "The crystal's structure or ground state is in some doubt; see the notes after the results.", "values": {"mean_charges_e": {"Fe": 1.6, "Cl": -0.25}, "charges_of_unlike_sites_e": {"Cl1": -0.6, "Cl2": -0.47, "Cl3": -0.01, "Cl4": -0.01, "Cl5": 0.02, "Cl6": -0.51, "Cl7": -0.31}, "mean_basin_volumes_Å3": {"Fe": 11.3, "Cl": 29.7}}, "structure": {"cell": {"a": 8.301, "b": 7.723, "c": 8.761, "alpha": 74.65, "beta": 57.41, "gamma": 61.19}, "sites": [["Fe", "2i", -0.2288, 0.2913, 0.1596], ["Cl", "1a", 0, 0, 0], ["Cl", "2i", 0.063, 0.6172, 0.7797], ["Cl", "2i", 0.0764, 0.234, 0.5575], ["Cl", "2i", 0.1742, 0.8258, 0.3342], ["Cl", "2i", 0.4882, 0.0101, 0.8903], ["Cl", "2i", 0.51, 0.2486, 0.3997], ["Cl", "2i", 0.3238, 0.4951, 0.0351]], "relaxed_in": "r²SCAN+U+rVV10 (U = 2.5 eV on Fe)", "starting_structure": "a calculated one from the Alexandria database"}, "ground_state": {"method": "r²SCAN+U+rVV10", "program": "our DFT code", "energy_above_hull_meV_per_atom": 75, "magnetic_order": "antiferromagnetic"}, "notes_on_the_results": {"notes": ["The remaining notes are on the crystal's structure and ground state.", "The crystal's relaxation moved far from the starting structure."]}, "run_times": {"this_property": ["Our DFT code, r²SCAN+U+rVV10 single point with Bader charges (30 atoms, 48 k-points, spin-polarised): 81 s on 16 vCPUs (AMD EPYC)."]}}